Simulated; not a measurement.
{"formula": "V3Al", "space_group": "Pm-3n", "property": "electron–phonon coupling and superconductivity", "method": {"name": "An attempt at harmonic phonons and their coupling to the electrons by linear response in r²SCAN, without spin–orbit coupling", "program": "dft", "known_error": "In our tests, several metals that have been made had an imaginary phonon in PBEsol, and of the 48 that didn't, three had one in r²SCAN."}, "notes": ["The run wasn't on the structure given, but on the one to which it relaxes again in r²SCAN without moments.", "The remaining notes are on the crystal's structure and ground state.", "A real form can lie above another if it is made at high pressure or temperature. DFT can also misrank two forms, as r²SCAN puts rutile above anatase, and hcp Co above bcc.", "r²SCAN can give a metal moments that are too large, or that the real one lacks, and can choose the wrong order."], "caution": "The crystal's structure or ground state is in some doubt; see the notes after the results.", "values": {"electron_phonon_coupling_lambda": null, "superconducting_temperature_K": null}, "structure": {"cell": {"a": 4.843}, "sites": [["V", "6c", 0.25, 0, 0.5], ["Al", "2a", 0, 0, 0]], "relaxed_in": "r²SCAN", "starting_structure": "a calculated one from the Materials Project"}, "measured": ["The measured superconducting critical temperature is 11.7 K, the highest obtained, by resistive measurement, on a sputtered film (Pendrys and Douglass, Journal of Low Temperature Physics, 1976)."], "ground_state": {"method": "r²SCAN", "program": "dft", "energy_above_hull_meV_per_atom": 96, "magnetic_order": "antiferromagnetic"}, "notes_on_the_results": {"notes": ["No value is given. The ground state has moments, which a run in PBEsol didn't keep, and this calculation is of the crystal without them.", "In r²SCAN it has an imaginary harmonic phonon, of 7.1i meV at q = (0.33, 0.33, 0) in the reciprocal axes of the cell that is given. The crystal may distort, or be held by its atoms' own motion, or the functional may be wrong. In that phonon, V has 84% of the atoms' mean square displacement and Al 16%. Of the mean square motion between V and its nearest neighbours (V), 91% is along the bonds and the rest across them. The run stops at the first phonon past about 2.5i meV, so any that it hadn't reached may be more strongly imaginary.", "The remaining notes are on the crystal's structure and ground state.", "The crystal lies 96 meV per atom above another structure of this formula, one from our own calculations in space group Fm-3m.", "In its magnetic order, a distortion strains the crystal by up to 0.9% and shifts atoms by up to 0.06 Å, which is averaged out in the structure that is given."]}, "run_times": {"this_property": ["r²SCAN single point, 2 runs (8 atoms): 6 s (5×5×5 k-mesh) and 8 s (864 k-points) on 4 vCPUs (AMD EPYC).", "r²SCAN relaxation (8 atoms, 500 k-points, 6 steps): 13 s on 4 vCPUs (AMD EPYC).", "r²SCAN DFPT electron–phonon coupling with its ground state, Boltzmann resistivity and Eliashberg equations, stopped early after an imaginary phonon (8 atoms, 6×6×6 k-mesh, 3×3×3 q-mesh): 8.2 min on 16 vCPUs (AMD EPYC).", "Together these used 2.2 vCPU-hours."]}}